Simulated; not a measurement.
{"formula": "La6CrGe2S14", "space_group": "P1", "property": "surface energy and band edges", "of": {"face": "(1 0 0)", "terminations": ["2.5 S (out of 4 S), with Ge at 0.84 Å beneath it as cut", "1.5 S (out of 4 S), with La3S3 at 1.58 Å beneath it as cut"]}, "method": {"name": "r²SCAN on a slab, with HSE06 for the band edges that are marked so", "program": "dft"}, "notes": ["The cut shares one plane's atoms unevenly between the two sides, and a face that ends in a whole plane can have very different values.", "The cut breaks 11.3 La–S (2.95 to 3.30 Å) and 2.7 Ge–S (2.18 to 2.23 Å) bonds per nm², for the two new faces together.", "The slab's two sides differ, so its energy and stress are their means, and any pair of numbers is in the order of the terminations.", "The slab is bare and stoichiometric. A learned potential (PET-OMat) chose its cut and starting positions, from which r²SCAN relaxed it, with its middle held.", "The remaining notes are on the crystal's structure and ground state.", "r²SCAN can choose the wrong magnetic order, or give one to a crystal that really has none."], "caution": "Some of these results are doubtful; see the notes after them.", "structure": {"cell": {"a": 5.85, "b": 10.272, "c": 10.402, "alpha": 119.22, "beta": 90.44, "gamma": 90.03}, "sites": [["La", "1a", 0, 0, 0], ["La", "1a", 0.0014, 0.4138, 0.512], ["La", "1a", 0.0048, 0.8901, 0.409], ["La", "1a", 0.4951, 0.123, 0.7645], ["La", "1a", 0.4971, 0.6466, 0.8694], ["La", "1a", 0.5004, 0.5331, 0.2759], ["Cr", "1a", 0.7343, 0.7674, 0.6369], ["Ge", "1a", 0.0792, 0.4373, 0.9708], ["Ge", "1a", 0.587, 0.0988, 0.3058], ["S", "1a", 0.2143, 0.1021, 0.3088], ["S", "1a", 0.2259, 0.3582, 0.7474], ["S", "1a", 0.2292, 0.2863, 0.0451], ["S", "1a", 0.2288, 0.6631, 0.1139], ["S", "1a", 0.4853, 0.937, 0.8973], ["S", "1a", 0.5051, 0.8471, 0.4843], ["S", "1a", 0.5072, 0.5332, 0.5561], ["S", "1a", 0.707, 0.4335, 0.968], ["S", "1a", 0.7331, 0.8731, 0.1637], ["S", "1a", 0.7343, 0.2473, 0.2279], ["S", "1a", 0.7352, 0.1791, 0.5296], ["S", "1a", 0.963, 0.0017, 0.7235], ["S", "1a", 0.9635, 0.6853, 0.7889], ["S", "1a", 0.9833, 0.6, 0.3789]], "relaxed_in": "r²SCAN", "starting_structure": "a calculated one from the Materials Project", "slab": {"atoms": 184, "thickness_A": 23.4, "surface_cell": {"a": 10.4, "b": 17.93, "gamma": 88.8}}}, "values": {"mean_surface_energy_J_per_m2": null, "ionisation_energy_eV": null, "electron_affinity_eV": null}, "ground_state": {"method": "r²SCAN", "program": "dft", "energy_above_hull_meV_per_atom": 0, "magnetic_order": "antiferromagnetic"}, "notes_on_the_results": {"notes": ["The slab, or the cell that it's set against, may not have kept the crystal's state of spins and orbitals, since the slab has under a quarter of that cell's gap. So its figures are unreliable, and none is given as a value.", "The remaining notes are on the crystal's structure and ground state.", "The crystal's relaxation began in space group P3 with 23 atoms in the primitive cell, and didn't keep that symmetry.", "Without a U, the gap in r²SCAN of a compound with moments on an open d shell can be several times too narrow."], "on_the_method": {"known_error": "None applies, since it gives no value."}}, "run_times": {"this_property": ["The learned potential PET-OMat, first guess at the structure, which DFT may not use (46 atoms): 9 s on 4 vCPUs (Intel Xeon).", "The learned potential PET-OMat, screening and relaxations of candidate slabs, 4 runs: from 91 s (at most 96 atoms, 1 face) to 5.4 min (at most 200 atoms, 6 faces) on 16 vCPUs (AMD EPYC), summing to 14 min.", "r²SCAN single point, 19 runs (spin-polarised): from 44 s (46 atoms, 3×3×3 k-mesh) to 16 min (138 atoms, 9 k-points, cell with vacuum) on 16 vCPUs (AMD EPYC), summing to 83 min.", "r²SCAN single point, 10 runs (spin-polarised): from 2.8 min (46 atoms, 6×6×6 k-mesh) to 33 min (184 atoms, 24 k-points, cell with vacuum) on 32 vCPUs, summing to 2.6 h.", "r²SCAN relaxation in a fixed cell, 5 runs (spin-polarised, cell with vacuum): from 2.0 min (46 atoms, 9 k-points, 6 steps) to 8.5 min (92 atoms, 9 k-points, 7 steps) on 16 vCPUs (AMD EPYC), summing to 28 min.", "r²SCAN relaxation in a fixed cell, 4 runs (spin-polarised, cell with vacuum): from 4.8 min (138 atoms, 6 k-points, 9 steps) to 31 min (184 atoms, 12 k-points, 8 steps) on 32 vCPUs, summing to 59 min.", "r²SCAN single point with band energies, 5 runs (spin-polarised): from 22 s (46 atoms, 8 k-points, bands at 1 k-point) to 17 min (138 atoms, 9 k-points, bands at 14 k-points, cell with vacuum) on 16 vCPUs (AMD EPYC), summing to 44 min.", "r²SCAN single point with band energies (184 atoms, 24 k-points, bands at 14 k-points, spin-polarised, cell with vacuum): 41 min on 32 vCPUs (Intel Xeon).", "HSE06 single point with band energies (46 atoms, 8 k-points, bands at 3 k-points, spin-polarised): 3.2 min on 32 vCPUs (AMD EPYC).", "HSE06 single point, 3 runs (92 atoms, 4 k-points, spin-polarised, cell with vacuum): 14 to 36 min each on 16 vCPUs (AMD EPYC), summing to 68 min.", "Together these used 202 vCPU-hours.", "These runs were for 6 cuts of its faces together."]}}